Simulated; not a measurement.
{"fragment": "CO2", "formula": "CO2", "face": "γ-TiAl(110)", "about": "Part of a network of reactions for the thermal atomic layer deposition of TiAl on itself. The slab was cut from the crystal at rev-vdW-DF2's lattice (a = 2.808, c = 4.064 Å), and is 8.4 Å thick, with its lowest 57% of atoms held and Al outermost. Its indices are those of the usual four-atom cell, whose a is √2 times that one. In rev-vdW-DF2 it had the lowest surface energy, by only 1 to 3%, of 8 endings of 5 low-index faces that aren't polar, each in its smallest cell, at chemical potentials midway between those of the film's equilibria with its two neighbouring solids. In rev-vdW-DF2's tests of this slab with Cl, CO and an adatom, a finer k-mesh than the energies' moved an energy of adsorption by up to 0.02 eV (1.3%), a wider cell (where the site was the same) by 0.02 eV (1.4%), and more held layers by 0.09 eV (6.0%), where the percentages are of those energies' mean size. The film is taken to be this form of the crystal, though it may grow in another, or be amorphous. The clean slab has no moment in rev-vdW-DF2, but r²SCAN+rVV10 has a magnetic state that is 5 meV an atom lower, which isn't used.", "method": "Plane-wave PAW DFT. rev-vdW-DF2 made the structures and vibrations, from starts that learned potentials proposed, and r²SCAN+rVV10, optB88-vdW and RPBE are single points on those structures. optB88-vdW is close kin to rev-vdW-DF2, so their agreement shows little, and RPBE has no dispersion, so it binds large fragments too weakly. A star marks what is adsorbed. Each fragment is alone in its cell on a clean face, where a film that grows is crowded and rough. Energies are electronic, with no zero-point energy unless they say so. The slab is Al48Ti36, with its lowest 48 atoms held, in a cell of 1.37 nm² by 22.5 Å, with a dipole correction. Its k-mesh is 2×2 shifted for structures and 3×3 for energies, which are extrapolated from a Gaussian smearing of 0.2 eV. Each energy had a search for lower electronic states. rev-vdW-DF2's also tested for a magnet, and the other methods have spin only where it found one. Free molecules and solids were relaxed in rev-vdW-DF2 too, in cells and meshes of their own, and each method has one cutoff for them and the slab. Atoms count as bonded within 1.22 times the sum of their covalent radii plus 0.1 Å, and hollows of different stacking aren't told apart. Wavenumbers are with the slab held still, so by the reduced mass the stretch of a bond to one of its atoms is too low, by up to about half where that atom is much the lighter.", "search": "The learned potential PET-MAD relaxed 112 starts, which were made by docking it at random sites. It then tried 64 changes to the lowest. Another learned potential relaxed 144 more starts. DFT relaxed 5 of the proposed structures.", "known_errors": ["Against 9 binding energies of H, O and small molecules on Ru, Rh and Ir, derived from measurements, the mean absolute error was 0.33 eV (29% of the mean size) in rev-vdW-DF2, 0.49 (43%) in r²SCAN+rVV10, 0.33 (29%) in optB88-vdW and 0.29 (25%) in RPBE. In rev-vdW-DF2, all of them were too strong. RPBE's error is mostly that of NH₃ and two alkanes, which it binds too weakly or not at all. In rev-vdW-DF2, 7 differences between them of over 0.2 eV (0.61 on average) were 25% off, and 100% had the right sign. So rev-vdW-DF2 missed our pass mark (0.2 eV and 25%, with differences under 50% off and 85% right in sign). Trends between faces are barely tested. No measured case had a halogen, a precursor or a large ligand, or was on Mo or a compound.", "A random 75 early fragments were searched again, about three times as hard and from another seed. In rev-vdW-DF2 that found a state over 0.1 eV lower (3% of a mean formation energy) in 6 of them, by at most 0.8 eV. The larger ones among them had had about 50 to 65 starts on PET-MAD, where later ones have 112."], "first_starts_that_became_something_else_on_PET-MAD": {"CO* + O*": 36}, "adsorption_energy_eV": {"reaction": "CO2(g) → CO2*", "rev-vdW-DF2": -1.19, "r²SCAN+rVV10": -1.26, "optB88-vdW": -1.28, "RPBE": -0.21, "range": "1.07 eV, 109% of their mean size (0.09 eV without RPBE)", "signs": "agree"}, "formation_energy_eV": {"reaction": "2 H2O(g) + CH4(g) → CO2* + 4 H2(g)", "rev-vdW-DF2": 0.8, "r²SCAN+rVV10": 1.07, "optB88-vdW": 0.6, "RPBE": 1.81, "range": "1.21 eV, 113% of their mean size (0.47 eV without RPBE)", "signs": "agree"}, "desorption": {"about": "Whole, by detailed balance with an ideal gas, assuming that every collision sticks with no barrier, on 15 sites a nm². It may react sooner. The adsorbate's atoms vibrate harmonically on a rigid slab, with imaginary modes and those under 50 cm⁻¹ raised to that, which understates the entropy of what is loosely bound.", "°C": [200, 300, 400], "rev-vdW-DF2_zero_point_change_on_adsorbing_eV": -0.02, "free_energy_of_adsorption_at_10_Pa_eV": {"rev-vdW-DF2": [-0.02, 0.23, 0.48], "r²SCAN+rVV10": [-0.08, 0.17, 0.41], "optB88-vdW": [-0.11, 0.14, 0.39]}, "log10_rate_constant_per_s": {"rev-vdW-DF2": [3.9, 6.1, 7.6], "r²SCAN+rVV10": [3.2, 5.5, 7.1], "optB88-vdW": [3.0, 5.3, 6.9], "range": [0.9, 0.8, 0.7]}, "unbound_at_this_structure_or_too_weakly_bound_for_a_rate_in": ["RPBE"]}, "in_rev-vdW-DF2": {"bonded": "O to 1 Al; C to 1 Al and 2 Ti; O to 1 Al and 1 Ti", "bonds_to_the_slab_Å": {"O1–Al(s)": [1.83], "C2–Ti(s)": [2.13, 2.47], "C2–Al(s)": [2.25], "O3–Al(s)": [1.84], "O3–Ti(s)": [2.27]}, "own_bonds_Å": {"O1–C2": 1.33, "C2–O3": 1.38}, "bader_charge_e": -2.17, "bader_charges_e": {"O1": -1.31, "C2": 0.49, "O3": -1.35}, "work_function_eV": {"clean": 4.29, "with_it": 4.46}, "d_band_centre_of_the_bonded_atoms_when_clean_eV": 1.13, "largest_move_of_a_slab_atom_Å": 0.47, "wavenumbers_cm-1": "159 177 198 348 415 534 713 967 1114", "poses_and_their_eV_above_it_on_the_structures_mesh": [["O to 1 Al; C to 1 Al and 2 Ti; O to 1 Al and 1 Ti", 0.0], ["O to 1 Al (×2); C to 2 Al and 1 Ti", 0.03], ["O to 1 Al and 1 Ti; C to 2 Al and 2 Ti; O to 2 Al", 0.04], ["O to 1 Al; C to 2 Al and 2 Ti; O to 2 Al", 0.04], ["O to 1 Al and 2 Ti; C to 1 Al and 1 Ti; O to 1 Al and 1 Ti", 0.14]], "structure_Å": "O1 0.00 0.00 1.55; C2 0.95 0.09 0.62; O3 1.97 -0.80 0.84; Al(s) -1.25 -0.23 0.24; Ti(s) 1.22 -1.62 -1.14; Ti(s) 1.10 1.14 -1.22; Al(s) 3.61 -0.31 0.19"}, "run_times": ["a search for a fragment's poses with the learned potential PET-MAD (87 atoms): 730 s on 16 vCPUs (Intel Xeon).", "relaxations with a learned potential, and not DFT (87 atoms): 31 s on one shared H100.", "rev-vdW-DF2 relaxation of a slab, 6 runs (84 to 87 atoms): 24 to 289 s each on 16 vCPUs (AMD EPYC, Intel Xeon).", "rev-vdW-DF2 single point on a slab, with a search for lower electronic states, 4 runs (84 to 87 atoms): 16 to 1,075 s each on 16 vCPUs (AMD EPYC, Intel Xeon).", "r²SCAN+rVV10 single point on a slab, with a search for lower electronic states, 2 runs (84 to 87 atoms): 80 to 117 s each on 16 vCPUs (AMD EPYC).", "optB88-vdW single point on a slab, with a search for lower electronic states, 2 runs (84 to 87 atoms): 35 to 60 s each on 16 vCPUs (AMD EPYC, Intel Xeon).", "RPBE single point on a slab, with a search for lower electronic states, 2 runs (84 to 87 atoms): 23 to 38 s each on 16 vCPUs (AMD EPYC).", "rev-vdW-DF2 force constants of an adsorbate by finite differences in the DFT code (87 atoms): 309 s on 16 vCPUs (Intel Xeon)."]}